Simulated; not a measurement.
{"formula": "RbNa2H3", "space_group": "Immm", "property": "band gap", "method": {"name": "HSE06, without phonons or spin–orbit coupling, but for the values that name the coupling", "program": "dft", "known_error": "In our tests on crystals other than halides to which it gave 4 to 6 eV, HSE06 missed 14 measured band gaps by 0.4 eV on average, nearly always too narrow, and 28 edges of absorption by as much, either way."}, "notes": ["Coordinates of k are in the reciprocal axes of the conventional cell."], "structure": {"cell": {"a": 3.874, "b": 4.756, "c": 11.942}, "sites": [["Rb", "2a", 0, 0, 0], ["Na", "4i", 0, 0, 0.3109], ["H", "2c", 0.5, 0.5, 0], ["H", "4j", 0.5, 0, 0.2051]], "relaxed_in": "r²SCAN", "starting_structure": "a calculated one, made by putting other elements into a structure from the Materials Project or the Crystallography Open Database and relaxing it with the learned potential PET-OMat"}, "values": {"band_gap_eV": 4.06, "gap_type": "indirect", "valence_top_at": "Γ", "conduction_bottom_at": "zone-boundary point k = (0.5, 0, 0.5)", "least_direct_gap_eV": 4.18, "least_direct_gap_at": "zone-boundary point k = (0.5, 0, 0.5)", "band_gap_with_spin_orbit_eV": 4.06}, "ground_state": {"method": "r²SCAN", "program": "dft", "energy_above_hull_meV_per_atom": 14, "band_gap_eV": 3.54, "magnetic_order": "none"}, "notes_on_the_results": {"notes": ["Spin–orbit coupling doesn't change the gap in r²SCAN on this structure, and so is taken not to change HSE06's."]}, "run_times": {"this_property": ["HSE06 single point with band energies (6 atoms, 48 k-points, bands at 3 k-points): 6 s on 16 vCPUs (Intel Xeon).", "r²SCAN+SOC single point with band energies (6 atoms, 80 k-points, with a search for the band edges over many further k-points): 9 s on 16 vCPUs (Intel Xeon).", "Together these used 4.0 vCPU-minutes.", "Of these, the runs added for a study of the band edges with spin–orbit coupling (methods run: r²SCAN+SOC) used 2.4 vCPU-minutes.", "A calculation may also rest on runs that weren't added for it."]}}